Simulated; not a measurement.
{"formula": "Cu3PO4", "space_group": "I-42m", "property": "surface energy and work function", "of": {"face": "(1 0 1)", "terminations": ["O, with Cu at 0.20 Å beneath it as cut", "Cu, with O at 0.80 Å beneath it as cut"]}, "method": {"name": "r²SCAN on a slab", "program": "dft", "known_error": "In our r²SCAN tests, work functions were 0.2 eV too low on average and up to 0.7 (37 faces of 16 crystals), and five elements' mean surface energies within 21% of measurement; compounds' are untested."}, "notes": ["The surface stress is rough: in our test on one face of a metal, it went from 0.8 to 1.9 N/m with the mesh and the thickness.", "The cut breaks 17.9 Cu–O (2.10 Å) bonds per nm², for the two new faces together.", "The slab's two sides differ, so its energy and stress are their means, and any pair of numbers is in the order of the terminations.", "The slab is bare and stoichiometric. A learned potential (PET-OMat) chose its cut and starting positions, from which r²SCAN relaxed it, with its middle held. A reconstruction may have been missed, and no other thickness was tried.", "The remaining notes are on the crystal's structure and ground state.", "r²SCAN binds monovalent Cu in oxides too weakly against divalent Cu and the metal, by about 0.1 eV for each Cu atom in our test against measurement. So it makes Cu₂O unstable against CuO and Cu, though the real one is stable.", "r²SCAN puts Cu's and Ag's filled d levels too high, so such a compound's gap is typically 0.8 to 1.5 eV too narrow, and can close."], "caution": "Some of these results are doubtful; see the notes after them.", "structure": {"cell": {"a": 4.467, "c": 8.938}, "sites": [["Cu", "2a", 0, 0, 0], ["Cu", "4d", 0, 0.5, 0.25], ["P", "2b", 0, 0, 0.5], ["O", "8i", 0.3002, 0.3002, 0.1001]], "relaxed_in": "r²SCAN", "starting_structure": "a guess, made by putting other elements into a known structure and scaling its cell", "slab": {"atoms": 24, "thickness_A": 12.0, "surface_cell": {"a": 4.47, "b": 5.47, "gamma": 114.1}}}, "values": {"mean_surface_energy_J_per_m2": null, "work_function_eV": [5.54, 5.05], "mean_tensile_surface_stress_averaged_over_directions_N_per_m": -1.5, "outer_atoms_move_out_from_slab_middle_A": [{"O": 0.0}, {"Cu": -1.27}]}, "ground_state": {"method": "r²SCAN", "program": "dft", "energy_above_hull_meV_per_atom": 169, "magnetic_order": "none"}, "notes_on_the_results": {"notes": ["Relaxed in a learned potential, the crystal would itself distort in this face's cell. That may have lowered the surface energy by up to 0.19 J/m², so it isn't given as a value. The slab's free planes may have distorted too, so its other values are less sure.", "Relaxing moves O atoms by up to 2.0 Å, so the values are of a face that has rearranged, and may no longer end as it was cut.", "The atoms of so soft a crystal can stay where the learned potential left them, with forces under the limit, so the outer atoms' moves are unsure.", "Another cut of this face, which the learned potential puts about as low or lower, wasn't calculated to the end or failed a check.", "The remaining notes are on the crystal's structure and ground state.", "The crystal's relaxation moved far from the starting structure."]}, "run_times": {"this_property": ["The learned potential PET-OMat, first guess at the structure, which DFT may not use (8 atoms): 9 s on 4 vCPUs (AMD EPYC).", "The learned potential PET-OMat, screening and relaxations of candidate slabs, 3 runs (at most 112 atoms): from 2.3 min (1 face) to 12 min (12 faces) on 16 vCPUs (AMD EPYC), summing to 18 min.", "r²SCAN relaxation in a fixed cell, 4 runs (cell with vacuum): from 52 s (32 atoms, 49 k-points, 6 steps) to 4.3 min (48 atoms, 35 k-points, 15 steps) on 16 vCPUs (AMD EPYC), summing to 8.1 min.", "r²SCAN single point, 6 runs: from 31 s (8 atoms, 2,380 k-points) to 1.9 min (48 atoms, 70 k-points, cell with vacuum) on 16 vCPUs (AMD EPYC), summing to 7.0 min.", "r²SCAN single point, 2 runs (8 atoms): 40 s (2,100 k-points) and 94 s (2,210 k-points) on 4 vCPUs (AMD EPYC).", "r²SCAN single point with band energies, 2 runs (cell with vacuum): 49 s (32 atoms, 100 k-points, bands at 38 k-points) and 2.8 min (48 atoms, 70 k-points, bands at 29 k-points) on 16 vCPUs (AMD EPYC).", "Together these used 10 vCPU-hours.", "These runs were for 4 cuts of its faces together."]}}